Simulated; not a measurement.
{"material": "amorphous SiO₂/largely crystalline HfO₂ with an oxide layer of 50% Nb and 50% Tm, at 10.9×10¹⁴ cations/cm²", "family": "thinner and thicker dipole layers between amorphous silica and largely crystalline hafnia", "design": {"dopant": "Nb", "codopant": "Tm", "share": 50, "cations": 12}, "added_cations_1e14_per_cm2": {"Nb": 5.44, "Tm": 5.44}, "method": "Learned potentials made this structure. NEP89 quenched the two films, and PET-MAD relaxed them, and then, with every mass set to 25 u, melted the middle of the stack at 5000 K, held it at 3200 K for 4.5 ps, cooled it to 1400 K in 9 ps and then to 100 K, and relaxed it. r²SCAN in our DFT code at 500 eV (PAW, Γ point, dipole correction) then relaxed it for up to 12 steps, towards 0.12 eV/Å. Atoms tagged 0 stayed where the potentials put them, and those tagged 2 moved as one body. The undoped stacks' and crystalline oxides' values were calculated beforehand in our DFT code, with the same PAW files. A threshold shift is the vacuum step of a blank, which is the same stack with a layer of HfO₂, less this stack's. The learned potential is poor for open 4f shells, so it melted Lu in place of Tm, and only the DFT relaxation tells the two apart. There Tm is trivalent, with its 4f electrons held in the core, so their levels are left out of the gap. The blank's layer has as many cations as this one. What HSE06 adds to the blank is taken from a blank with eight. No cell was tested for whether bonds still join the silica to the hafnia.", "check_against_measurements": "At this dose the method failed its check. With La, Al and Y, mean shifts from the blank were 0.37 V off, where predicting no shift gives 0.29, though the three came out in the measured order. From the stack with no layer, which wasn't the check's zero, they were 0.20 V off. The measured values were interpolated or scaled from other doses, and the other elements and quantities are unchecked at this one. No measured shift was compared for Nb. No measured shift was compared for Tm.", "limits": "There is no silicon channel, gate metal or fixed charge, and the layer was put at the interface by hand. The potentials have no explicit long-range electrostatics. PET-MAD's energies favour large dipoles more than r²SCAN's do, so it probably exaggerates differences between layers. The slab's free faces can set its gap. The melt's height is fixed by an assumed volume for each oxide, which the added thickness mostly repeats.", "note": "This is one small glass. Its step scatters from glass to glass by 0.6 to 1.2 V, depending on the layer, so only the mean of many is a prediction. A state's shares are as our DFT code divides it among the atoms, and another division would give other shares.", "caution": "Some of these results are doubtful; see the notes after them.", "zero_of_the_shifts": "The blank only adds HfO₂ to HfO₂, which should shift nothing, yet its vacuum step lies 0.41 ± 0.05 V from that of the stack with no layer, for an unknown cause. So the zero of these shifts is unsure by about that much, and those from the blank were mostly more negative than the measured ones. This layer's mean shift is negative from the blank and positive from the stack with no layer, so the calculation doesn't show which way it moves a threshold.", "threshold_shift_of_all_cells_V": {"mean": -0.107, "standard_error": 0.078, "cells": 128, "mean_from_the_stack_with_no_layer": 0.303}, "r2SCAN": {"vacuum_step_hafnia_less_silica_eV": -1.411, "slab_gap_eV": 3.529, "highest_filled_state_shares": {"O": 0.95, "Si": 0.0, "Hf": 0.05, "Tm": 0.0, "Nb": 0.0}, "lowest_empty_state_shares": {"O": 0.32, "Si": 0.01, "Hf": 0.03, "Tm": 0.02, "Nb": 0.62}, "threshold_shift_V": 0.399, "largest_force_left_eV_per_angstrom": 0.065, "dopants": {"Nb": {"effective_coordination_number": 4.5, "oxygen_bond_angstrom": 1.925, "share_of_its_oxygens_on_Si": 0.15, "share_of_its_oxygens_on_Hf": 0.46}, "Tm": {"effective_coordination_number": 5.65, "oxygen_bond_angstrom": 2.23, "share_of_its_oxygens_on_Si": 0.3, "share_of_its_oxygens_on_Hf": 0.48}}, "Si_O_Si_bridges": 38, "oxygens_on_one_Si": 20, "O_O_bonds": 0}, "structure_from_the_learned_potentials": {"cell_angstrom": [10.5, 10.5, 31.0], "elements": "O O Si O O O O O O Si Si O Si Si Si O O O Si O O O Si O O O Si Si O O Si O O O Si O Si O O Si O O O O O Si O Si O Si Si O O Si Si Si O O O O O Si O O O O Si Si O O O O Hf O O Hf Hf O O Hf O O O Hf O O O O O O O O O Hf O O O Hf Hf O O Hf O Hf O O Hf O Hf O Hf O O O Hf O Hf Hf O O O O O Hf Hf O Hf Hf Hf Hf O O O O O O Hf O O O O Hf O O Tm O Tm O O O O O Nb O Nb Tm O O O Nb O Tm O Nb O O O O Tm O O O O O O Tm Nb O Nb O", "tags": "011110111000001011111011111000010110111000100010011000110110111011010101211221211111222112112222112221111222212121111222221121121111112211222222111111111111111111111111111111111111", "positions_angstrom": [[4.499, 5.243, 8.079], [2.054, 3.007, 9.767], [6.035, 6.063, 18.858], [6.993, 9.58, 14.949], [3.702, 0.801, 11.772], [5.368, 9.921, 7.909], [5.459, 9.291, 11.184], [1.451, 8.866, 12.602], [8.613, 5.489, 11.275], [0.792, 3.009, 8.73], [7.914, 2.068, 6.455], [8.447, 5.785, 8.589], [2.76, 0.124, 5.715], [0.438, 2.083, 5.945], [7.679, 5.903, 10.008], [2.792, 8.955, 5.302], [1.527, 5.279, 11.172], [7.168, 7.398, 10.462], [8.936, 6.57, 12.424], [2.742, 5.748, 13.841], [9.857, 7.727, 11.724], [0.823, 3.657, 5.56], [4.572, 0.037, 10.661], [5.68, 1.006, 9.909], [10.182, 10.241, 10.79], [8.88, 1.848, 11.812], [2.53, 1.655, 12.567], [3.788, 9.513, 8.102], [1.086, 4.467, 8.011], [6.609, 2.054, 5.45], [2.963, 7.455, 6.132], [4.661, 6.991, 10.005], [4.731, 3.863, 5.825], [5.406, 7.094, 12.517], [4.855, 5.418, 9.622], [4.02, 1.155, 5.296], [2.512, 4.041, 10.958], [1.559, 7.951, 15.379], [6.744, 0.556, 12.763], [8.201, 5.135, 7.132], [9.337, 1.757, 5.702], [6.716, 5.608, 6.563], [1.023, 1.464, 11.956], [8.079, 3.522, 7.159], [2.84, 0.066, 7.334], [6.01, 0.874, 8.325], [6.391, 4.957, 9.882], [5.057, 2.26, 5.983], [9.622, 5.495, 6.361], [10.208, 1.383, 11.023], [3.569, 5.758, 15.17], [3.342, 8.028, 7.609], [1.396, 0.926, 5.255], [5.08, 5.308, 6.55], [5.972, 0.112, 14.122], [5.658, 7.712, 11.058], [7.493, 1.018, 7.646], [2.577, 1.139, 14.078], [5.972, 2.726, 17.033], [1.676, 6.366, 6.149], [3.996, 4.5, 10.559], [7.78, 1.815, 12.956], [10.144, 2.383, 9.733], [4.261, 6.503, 5.752], [3.496, 9.832, 9.661], [7.785, 7.012, 13.484], [0.707, 5.04, 6.499], [10.444, 9.248, 12.064], [0.707, 1.94, 7.527], [2.798, 3.22, 12.342], [5.08, 1.998, 7.596], [6.916, 3.152, 13.156], [9.094, 4.74, 24.206], [8.771, 7.616, 21.369], [9.925, 5.948, 13.598], [3.842, 2.154, 25.312], [7.342, 2.154, 25.314], [9.973, 6.093, 16.48], [5.591, 6.103, 25.687], [0.184, 6.478, 21.468], [0.57, 8.332, 20.703], [0.648, 0.21, 15.374], [9.287, 3.471, 18.329], [5.94, 7.78, 14.289], [0.338, 8.877, 23.93], [9.095, 3.298, 25.736], [3.842, 8.876, 23.927], [4.649, 5.565, 19.622], [7.426, 9.942, 20.035], [3.846, 6.154, 23.728], [2.156, 1.246, 18.542], [5.742, 10.08, 22.017], [7.336, 8.875, 23.929], [9.087, 9.989, 24.213], [7.34, 6.156, 23.728], [9.088, 0.854, 25.686], [1.998, 5.807, 21.887], [2.508, 2.614, 20.133], [5.59, 9.993, 24.216], [7.347, 3.626, 23.92], [2.091, 3.296, 25.73], [0.081, 1.179, 21.651], [0.538, 2.921, 20.617], [9.149, 3.754, 20.284], [9.041, 5.06, 22.04], [0.342, 6.157, 23.727], [5.595, 4.742, 24.205], [5.591, 0.858, 25.693], [0.339, 7.4, 25.316], [4.478, 2.534, 19.094], [3.841, 7.4, 25.316], [5.777, 2.223, 21.952], [9.086, 8.544, 25.741], [5.686, 4.987, 22.097], [6.192, 3.298, 15.015], [7.159, 5.27, 19.88], [7.327, 6.302, 21.723], [0.34, 2.153, 25.31], [2.09, 6.101, 25.683], [3.844, 3.625, 23.918], [2.09, 0.854, 25.683], [0.338, 0.906, 23.727], [5.711, 7.42, 21.594], [7.265, 0.988, 21.594], [7.337, 7.4, 25.317], [3.593, 3.851, 21.209], [4.105, 4.111, 17.523], [2.09, 9.988, 24.211], [5.378, 9.023, 20.384], [3.898, 6.202, 21.466], [6.271, 0.164, 17.575], [10.273, 0.2, 19.874], [7.303, 2.441, 19.868], [9.09, 10.232, 22.093], [3.848, 0.906, 23.729], [2.09, 8.543, 25.739], [5.548, 3.527, 20.614], [0.759, 2.794, 16.611], [7.338, 0.906, 23.73], [0.342, 3.626, 23.916], [5.587, 8.547, 25.745], [2.094, 4.74, 24.205], [9.091, 6.103, 25.685], [5.593, 3.3, 25.731], [2.683, 9.55, 14.465], [8.756, 0.332, 16.885], [1.345, 6.589, 12.726], [3.522, 8.087, 20.586], [9.215, 8.368, 18.481], [8.903, 2.31, 21.782], [5.824, 5.289, 17.499], [4.794, 9.5, 13.887], [0.562, 8.051, 16.929], [1.186, 9.652, 17.655], [1.755, 1.339, 16.682], [7.535, 8.912, 17.209], [3.442, 2.381, 16.618], [2.794, 5.313, 16.53], [4.372, 7.176, 15.298], [9.257, 9.135, 20.172], [4.247, 10.293, 19.213], [2.087, 9.668, 19.671], [2.4, 4.026, 18.704], [9.338, 10.398, 15.105], [6.275, 7.673, 18.843], [8.445, 1.539, 14.459], [1.295, 6.928, 18.133], [9.539, 9.796, 13.283], [0.637, 4.809, 17.843], [7.125, 7.1, 15.944], [9.321, 8.53, 15.783], [3.519, 10.393, 16.479], [10.323, 5.413, 19.851], [4.714, 4.545, 15.166], [5.502, 1.4, 14.915], [7.814, 2.014, 17.822], [4.599, 0.921, 17.621], [2.051, 0.782, 21.234], [8.608, 6.121, 15.257], [7.882, 4.461, 15.403]]}, "structure_after_r2SCAN": {"cell_angstrom": [10.5, 10.5, 31.0], "elements": "O O Si O O O O O O Si Si O Si Si Si O O O Si O O O Si O O O Si Si O O Si O O O Si O Si O O Si O O O O O Si O Si O Si Si O O Si Si Si O O O O O Si O O O O Si Si O O O O Hf O O Hf Hf O O Hf O O O Hf O O O O O O O O O Hf O O O Hf Hf O O Hf O Hf O O Hf O Hf O Hf O O O Hf O Hf Hf O O O O O Hf Hf O Hf Hf Hf Hf O O O O O O Hf O O O O Hf O O Tm O Tm O O O O O Nb O Nb Tm O O O Nb O Tm O Nb O O O O Tm O O O O O O Tm Nb O Nb O", "tags": "011110111000001011111011111000010110111000100010011000110110111011010101211221211111222112112222112221111222212121111222221121121111112211222222111111111111111111111111111111111111", "positions_angstrom": [[4.499, 5.243, 8.079], [2.077, 2.993, 9.746], [6.208, 6.084, 18.957], [7.134, 9.598, 15.04], [3.736, 0.772, 11.789], [5.368, 9.921, 7.909], [5.479, 9.288, 11.202], [1.565, 8.873, 12.635], [8.647, 5.523, 11.288], [0.792, 3.009, 8.73], [7.914, 2.068, 6.455], [8.447, 5.785, 8.589], [2.76, 0.124, 5.715], [0.438, 2.083, 5.945], [7.706, 5.926, 10.018], [2.792, 8.955, 5.302], [1.567, 5.242, 11.186], [7.198, 7.426, 10.443], [9.031, 6.563, 12.456], [2.802, 5.687, 13.924], [9.959, 7.726, 11.775], [0.823, 3.657, 5.56], [4.592, 0.022, 10.664], [5.689, 0.997, 9.909], [10.263, 10.231, 10.837], [8.97, 1.853, 11.858], [2.597, 1.651, 12.593], [3.788, 9.513, 8.102], [1.086, 4.467, 8.011], [6.609, 2.054, 5.45], [2.963, 7.455, 6.132], [4.681, 6.983, 10.054], [4.731, 3.863, 5.825], [5.519, 7.106, 12.562], [4.878, 5.422, 9.624], [4.02, 1.155, 5.296], [2.555, 4.009, 10.943], [1.701, 7.966, 15.446], [6.879, 0.552, 12.838], [8.201, 5.135, 7.132], [9.337, 1.757, 5.702], [6.716, 5.608, 6.563], [1.083, 1.466, 12.003], [8.079, 3.522, 7.159], [2.84, 0.066, 7.334], [6.01, 0.874, 8.325], [6.416, 4.98, 9.895], [5.057, 2.26, 5.983], [9.622, 5.495, 6.361], [10.279, 1.376, 11.057], [3.667, 5.742, 15.231], [3.342, 8.028, 7.609], [1.396, 0.926, 5.255], [5.08, 5.308, 6.55], [6.117, 0.12, 14.204], [5.703, 7.713, 11.083], [7.493, 1.018, 7.646], [2.687, 1.15, 14.106], [6.134, 2.764, 17.092], [1.676, 6.366, 6.149], [4.031, 4.478, 10.544], [7.899, 1.823, 13.025], [10.18, 2.365, 9.757], [4.261, 6.503, 5.752], [3.508, 9.821, 9.665], [7.914, 7.045, 13.534], [0.707, 5.04, 6.499], [10.552, 9.249, 12.114], [0.707, 1.94, 7.527], [2.864, 3.205, 12.327], [5.08, 1.998, 7.596], [7.033, 3.16, 13.222], [9.305, 4.808, 24.311], [8.965, 7.636, 21.445], [10.019, 5.906, 13.61], [4.054, 2.221, 25.416], [7.554, 2.222, 25.418], [10.116, 6.115, 16.534], [5.803, 6.17, 25.791], [0.395, 6.497, 21.562], [0.766, 8.346, 20.809], [0.805, 0.199, 15.441], [9.485, 3.498, 18.435], [6.066, 7.787, 14.339], [0.55, 8.944, 24.035], [9.306, 3.365, 25.84], [4.053, 8.943, 24.032], [4.837, 5.602, 19.745], [7.628, 9.969, 20.12], [4.057, 6.222, 23.833], [2.402, 1.23, 18.64], [5.95, 10.134, 22.107], [7.548, 8.942, 24.033], [9.298, 10.056, 24.318], [7.551, 6.223, 23.833], [9.299, 0.922, 25.79], [2.203, 5.818, 22.013], [2.716, 2.627, 20.213], [5.801, 10.06, 24.321], [7.558, 3.693, 24.024], [2.302, 3.363, 25.834], [0.296, 1.192, 21.744], [0.752, 2.926, 20.714], [9.376, 3.778, 20.385], [9.25, 5.097, 22.14], [0.554, 6.224, 23.831], [5.806, 4.81, 24.309], [5.802, 0.925, 25.797], [0.55, 7.467, 25.421], [4.685, 2.538, 19.176], [4.052, 7.468, 25.421], [6.008, 2.287, 22.081], [9.298, 8.611, 25.845], [5.89, 5.024, 22.201], [6.317, 3.319, 15.076], [7.346, 5.306, 19.969], [7.523, 6.325, 21.821], [0.552, 2.22, 25.415], [2.301, 6.168, 25.787], [4.056, 3.692, 24.023], [2.302, 0.921, 25.788], [0.55, 0.973, 23.832], [5.927, 7.464, 21.706], [7.47, 1.039, 21.687], [7.548, 7.467, 25.422], [3.799, 3.845, 21.304], [4.272, 4.113, 17.597], [2.301, 10.055, 24.316], [5.574, 9.052, 20.493], [4.099, 6.242, 21.576], [6.433, 0.193, 17.642], [10.493, 0.202, 19.966], [7.489, 2.454, 19.959], [9.293, 10.264, 22.192], [4.059, 0.973, 23.834], [2.301, 8.611, 25.844], [5.74, 3.551, 20.715], [0.935, 2.761, 16.737], [7.549, 0.973, 23.834], [0.554, 3.693, 24.021], [5.799, 8.614, 25.85], [2.305, 4.807, 24.309], [9.302, 6.17, 25.789], [5.804, 3.367, 25.836], [2.816, 9.567, 14.498], [8.918, 0.348, 16.958], [1.461, 6.574, 12.739], [3.718, 8.106, 20.714], [9.39, 8.394, 18.567], [9.118, 2.338, 21.873], [5.977, 5.315, 17.596], [4.944, 9.511, 13.948], [0.708, 8.098, 16.991], [1.341, 9.704, 17.728], [1.91, 1.295, 16.784], [7.688, 8.923, 17.287], [3.603, 2.377, 16.706], [2.926, 5.309, 16.617], [4.479, 7.161, 15.305], [9.443, 9.154, 20.263], [4.432, 10.261, 19.284], [2.272, 9.673, 19.757], [2.591, 4.038, 18.802], [9.482, 10.419, 15.173], [6.448, 7.699, 18.931], [8.597, 1.556, 14.516], [1.447, 6.982, 18.192], [9.678, 9.793, 13.358], [0.835, 4.838, 17.907], [7.266, 7.117, 15.988], [9.461, 8.549, 15.859], [3.673, 10.4, 16.527], [10.558, 5.422, 19.952], [4.835, 4.552, 15.244], [5.643, 1.412, 14.992], [7.987, 2.052, 17.894], [4.749, 0.924, 17.696], [2.252, 0.778, 21.338], [8.756, 6.137, 15.308], [8.017, 4.483, 15.458]]}, "notes_on_the_results": {"known_limit": "Where our DFT code holds a lanthanide's 4f shell in the core, it uses pslibrary's PAW files with an added f projector. That projector was set by agreement with VASP, so a repeat in VASP isn't wholly independent. "}, "run_times": ["melt and quench of 2 cells with the learned potential PET-MAD, 64 runs (180 atoms): 2,581 to 5,042 s each on 4 vCPUs (AMD EPYC, Intel Xeon).", "r²SCAN relaxation in our DFT code, 128 runs (180 atoms): 157 to 736 s each on 16 vCPUs (AMD EPYC, Intel Xeon).", "HSE06 single point in our DFT code, 4 runs (180 atoms): 952 to 1,019 s each on 16 vCPUs (AMD EPYC)."]}